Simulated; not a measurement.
{"formula": "KY3F10", "space_group": "Fm-3m", "property": "refractive index and optical absorption", "method": {"name": "r²SCAN by independent particles, moved to HSE06's gap, without excitons, local fields, phonons or spin–orbit coupling", "program": "dft", "known_error": "In our tests on 54 crystals with direct gaps over 1.2 eV, it missed the refractive index measured below the gap by 3% on average, while Abbe numbers were about a quarter too high, and absorption near the edge was often only half the measured."}, "notes": ["The onsets rest on HSE06's gap, which is too narrow in such halides, and leave out excitons, which lower a real edge and so take back part of that error. In our tests on five, that gap lay from 1.5 eV under the measured edge of absorption to 0.3 above it.", "The remaining notes are on the crystal's structure and ground state.", "The gap of a halide in r²SCAN is typically 25 to 35% too narrow, by our tests."], "values": {"refractive_index_at_long_wavelengths": 1.5, "electronic_permittivity": 2.26, "refractive_index_at_589_nm": 1.51, "abbe_number": 100, "onset_of_direct_absorption_at_1_per_μm_eV": 9.47, "onset_above_band_gap_eV": 0.3, "onset_of_direct_absorption_at_10_per_μm_eV": 9.73, "direct_absorption_at_589_nm_per_μm": 0, "efficiency_of_an_ideal_solar_cell_0.5_μm_thick_by_direct_absorption_percent": 0.0}, "measured": ["Measured: refractive index 1.4856 (cubic, at 600 nm, 300 K)."], "structure": {"cell": {"a": 11.54}, "sites": [["K", "8c", 0.25, 0.25, 0.25], ["Y", "24e", 0.2599, 0, 0], ["F", "32f", 0.3879, 0.3879, 0.3879], ["F", "48h", 0, 0.1659, 0.1659]], "relaxed_in": "r²SCAN", "starting_structure": "a measured one from the Crystallography Open Database"}, "ground_state": {"method": "r²SCAN", "program": "dft", "energy_above_hull_meV_per_atom": 0, "magnetic_order": "none"}, "notes_on_the_results": {"notes": ["Every transition is moved up by 1.53 eV, which makes the least direct gap 9.16 eV, as in HSE06. That is also its band gap.", "The transition across r²SCAN's least direct gap, at Γ, is forbidden or nearly so: its Kane energy 2|p|²/m is under 0.01 eV. The first transition at that point whose mean Kane energy is 1 eV or more lies 0.30 eV higher.", "Direct absorption that is under 1 per μm, but can still matter in a thick piece, begins at the least direct gap of 9.16 eV.", "Up to 16 eV, the mean ε₂, smoothed, has peaks of 0.33 at 9.7 eV, 3.5 at 12.3 eV and 4.5 at 13.4 eV."]}, "run_times": {"this_property": ["HSE06 single point with band energies (28 atoms, 16 k-points, bands at 2 k-points): 25 s on 16 vCPUs (AMD EPYC).", "r²SCAN single point with independent-particle optics, 2 runs (28 atoms, 4×4×4 k-mesh): 21 s (1 k-point for the optics, 97 empty bands) and 4.8 min (130 empty bands) on 4 vCPUs (AMD EPYC).", "Together these used 27 vCPU-minutes."]}}